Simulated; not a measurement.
{"material": "amorphous SiO₂/largely crystalline HfO₂ with an oxide layer of 75% Mo and 25% In", "family": "dipole layers between amorphous silica and largely crystalline hafnia", "design": {"dopant": "Mo", "codopant": "In", "share": 25}, "added_cations_1e14_per_cm2": {"In": 1.81, "Mo": 5.44}, "method": "Learned potentials made this structure. NEP89 quenched the two films, and PET-MAD relaxed them, and then, with every mass set to 25 u, melted the middle of the stack at 5000 K, held it at 3200 K for 4.5 ps, cooled it to 1400 K in 9 ps and then to 100 K, and relaxed it. r²SCAN at 500 eV (PAW, Γ point, dipole correction) then relaxed it for up to 12 steps, towards 0.12 eV/Å. Atoms tagged 0 stayed where the potentials put them, and those tagged 2 moved as one body. The undoped stacks' and crystalline oxides' values were calculated beforehand in the DFT code, with the same PAW files. A threshold shift is the vacuum step of a blank, which is the same stack with a layer of HfO₂, less this stack's.", "check_against_measurements": "This method missed its check: for six elements, differences between mean shifts were 0.32 V off, where 0.25 was allowed and predicting no change gives 0.44. That supports a large change's direction, and not its size. The other quantities are unchecked. No measured shift was compared for In. No measured shift was compared for Mo.", "limits": "There is no silicon channel, gate metal or fixed charge, and the layer was put at the interface by hand. The potentials have no explicit long-range electrostatics. PET-MAD's energies favour large dipoles more than r²SCAN's do, so it probably exaggerates differences between layers. The slab's free faces can set its gap. The melt's height is fixed by an assumed volume for each oxide, which the added thickness mostly repeats.", "note": "This is one small glass. Its step scatters from glass to glass by 0.6 to 1.2 V, depending on the layer, so only the mean of many is a prediction. A state's shares are as the DFT code divides it among the atoms, and another division would give other shares.", "zero_of_the_shifts": "The blank only adds HfO₂ to HfO₂, which should shift nothing, yet its vacuum step lies 0.26 ± 0.05 V from that of the stack with no layer, for an unknown cause. So the zero of these shifts is unsure by about that much, and those from the blank were mostly more negative than the measured ones.", "threshold_shift_of_all_cells_V": {"mean": -0.289, "standard_error": 0.073, "cells": 125, "mean_from_the_stack_with_no_layer": -0.028}, "r2SCAN": {"vacuum_step_hafnia_less_silica_eV": -1.372, "slab_gap_eV": 2.817, "highest_filled_state_shares": {"O": 0.95, "Si": 0.0, "Hf": 0.05, "Mo": 0.0, "In": 0.0}, "lowest_empty_state_shares": {"O": 0.39, "Si": 0.0, "Hf": 0.02, "Mo": 0.56, "In": 0.03}, "threshold_shift_V": -0.213, "largest_force_left_eV_per_angstrom": 0.181, "dopants": {"In": {"effective_coordination_number": 4.77, "oxygen_bond_angstrom": 2.104, "share_of_its_oxygens_on_Si": 0.1, "share_of_its_oxygens_on_Hf": 0.3}, "Mo": {"effective_coordination_number": 4.03, "oxygen_bond_angstrom": 1.786, "share_of_its_oxygens_on_Si": 0.12, "share_of_its_oxygens_on_Hf": 0.4}}, "Si_O_Si_bridges": 46, "oxygens_on_one_Si": 4, "O_O_bonds": 0}, "structure_from_the_learned_potentials": {"cell_angstrom": [10.5, 10.5, 30.0], "elements": "O O Si O O O O Si O O O Si O O O Si O Si Si O O O O O O O Si O Si Si O O O Si O O Si O Si O Si O O O O Si O O Si O Si O O O O Si O O Si O O Si Si O O Si Si O Si Si O O O Hf O Hf O Hf Hf Hf Hf Hf O O O O O Hf O O O O O O O Hf O Hf O Hf O Hf O O Hf O Hf O Hf O O O Hf O O O O Hf O O O O O Hf O Hf Hf O O O Hf O Hf O O O O Hf O Hf O O O O O O O O O O O Mo O O In Mo O O O Mo O O Mo O O O O O O Mo Mo In O", "tags": "01110110011110011111010011011001010100000110011000001100011110110000110111122212122222121112121122212221112212111122212212121121121111112222212111111111111111111111111111111", "positions_angstrom": [[8.967, 6.445, 8.057], [10.111, 9.71, 12.075], [1.862, 2.301, 13.759], [4.773, 6.78, 9.638], [9.405, 0.626, 7.943], [9.825, 4.133, 12.72], [9.35, 4.96, 10.204], [9.169, 3.607, 6.188], [5.308, 5.463, 5.229], [7.448, 3.818, 11.694], [7.744, 8.674, 11.941], [7.286, 7.176, 11.507], [3.588, 7.966, 11.636], [7.286, 8.563, 7.82], [1.901, 3.538, 7.47], [0.746, 0.324, 11.753], [0.407, 0.772, 10.201], [2.067, 4.385, 8.828], [9.43, 0.986, 9.524], [2.904, 9.486, 9.595], [4.008, 9.13, 7.309], [3.698, 4.601, 8.876], [6.119, 5.39, 7.662], [0.86, 5.498, 8.73], [4.706, 10.477, 11.281], [7.329, 1.265, 12.373], [3.455, 10.267, 8.305], [8.321, 10.492, 10.19], [3.383, 9.481, 11.144], [6.698, 5.622, 6.11], [3.082, 10.198, 5.148], [8.849, 2.343, 10.194], [2.336, 0.606, 7.481], [8.948, 9.29, 11.053], [7.866, 4.524, 5.763], [6.246, 6.457, 16.853], [9.377, 0.523, 6.316], [7.292, 7.122, 5.754], [1.704, 3.716, 5.867], [3.676, 7.601, 5.014], [1.979, 0.696, 5.886], [2.188, 10.16, 11.954], [5.824, 6.777, 12.027], [3.804, 6.419, 7.194], [4.608, 0.813, 8.828], [3.037, 3.76, 11.411], [6.298, 2.02, 10.124], [8.884, 2.026, 5.864], [8.414, 7.812, 8.731], [9.402, 3.874, 7.773], [4.685, 5.792, 8.385], [0.396, 0.261, 5.738], [1.844, 3.726, 10.292], [2.446, 3.515, 12.878], [2.661, 4.949, 5.304], [9.754, 5.168, 8.678], [0.123, 4.007, 5.506], [8.73, 1.972, 14.463], [7.497, 2.285, 11.151], [3.732, 5.23, 11.528], [7.403, 7.166, 9.9], [7.172, 8.71, 6.186], [8.762, 4.766, 11.674], [3.963, 2.483, 11.021], [8.358, 9.813, 5.818], [4.127, 9.036, 5.693], [3.829, 6.07, 5.611], [2.122, 2.226, 5.31], [4.433, 6.646, 11.222], [4.875, 1.34, 10.333], [5.762, 9.239, 5.52], [9.544, 8.447, 9.728], [9.759, 10.303, 19.166], [0.539, 1.021, 18.054], [0.737, 1.536, 12.82], [3.858, 9.431, 23.451], [0.357, 5.549, 24.931], [2.105, 1.594, 24.555], [0.392, 8.55, 19.683], [7.354, 4.187, 23.461], [2.332, 6.244, 20.987], [2.107, 6.846, 24.559], [9.096, 5.597, 22.98], [7.358, 7.994, 24.986], [9.094, 0.346, 22.968], [0.356, 7.992, 24.982], [3.844, 9.902, 21.185], [0.356, 4.183, 23.457], [6.975, 8.986, 21.28], [3.029, 1.412, 14.338], [3.403, 6.633, 16.732], [5.609, 8.316, 23.171], [0.271, 1.798, 21.384], [2.105, 5.596, 22.976], [1.851, 10.33, 19.172], [5.776, 7.297, 21.205], [7.354, 2.742, 24.984], [7.356, 9.432, 23.452], [9.103, 3.07, 23.168], [8.982, 5.864, 20.822], [9.105, 8.316, 23.168], [0.355, 9.432, 23.453], [7.35, 0.3, 24.926], [10.416, 4.296, 20.968], [5.382, 0.885, 20.889], [0.65, 9.575, 21.387], [9.102, 1.596, 24.554], [5.604, 3.07, 23.17], [1.839, 0.773, 21.024], [5.607, 5.598, 22.978], [7.51, 1.087, 20.734], [3.904, 7.216, 21.618], [3.691, 9.24, 19.124], [3.59, 1.891, 21.008], [3.858, 0.297, 24.924], [2.108, 3.067, 23.165], [0.356, 2.74, 24.977], [7.797, 9.848, 19.539], [5.603, 0.347, 22.966], [3.856, 7.991, 24.982], [7.033, 6.248, 20.146], [2.106, 8.317, 23.167], [0.689, 8.075, 17.607], [5.608, 6.846, 24.564], [7.614, 8.955, 17.579], [0.426, 4.211, 18.878], [5.604, 1.592, 24.554], [3.747, 9.534, 17.179], [3.701, 4.512, 21.328], [0.348, 0.299, 24.924], [9.012, 2.496, 20.853], [8.88, 7.94, 19.655], [3.564, 3.45, 19.674], [4.944, 7.534, 19.153], [9.095, 6.955, 16.252], [0.926, 2.991, 14.934], [7.353, 5.55, 24.942], [9.105, 6.847, 24.564], [3.853, 2.739, 24.984], [3.856, 4.183, 23.458], [2.103, 0.344, 22.972], [2.205, 5.044, 19.378], [3.856, 5.549, 24.933], [7.81, 9.613, 14.805], [1.802, 2.509, 18.995], [4.437, 1.889, 16.872], [9.736, 2.534, 18.863], [9.244, 5.357, 18.878], [4.711, 10.028, 14.624], [7.807, 4.072, 21.336], [5.583, 10.167, 19.332], [0.355, 6.746, 16.412], [7.494, 0.904, 18.05], [5.442, 2.404, 19.381], [6.311, 0.355, 13.786], [9.68, 3.37, 14.42], [8.986, 4.431, 15.528], [1.834, 0.823, 16.597], [6.664, 1.047, 15.857], [4.724, 6.315, 17.733], [2.35, 7.816, 19.634], [2.114, 9.273, 14.869], [3.136, 10.374, 15.588], [9.688, 0.362, 16.523], [4.624, 4.674, 18.36], [1.013, 6.884, 14.87], [8.345, 6.207, 12.237], [0.34, 6.861, 20.932], [6.653, 3.566, 17.016], [8.014, 10.322, 16.393], [6.018, 2.101, 17.537], [7.975, 6.784, 18.005], [0.75, 5.092, 17.081]]}, "structure_after_r2SCAN": {"cell_angstrom": [10.5, 10.5, 30.0], "elements": "O O Si O O O O Si O O O Si O O O Si O Si Si O O O O O O O Si O Si Si O O O Si O O Si O Si O Si O O O O Si O O Si O Si O O O O Si O O Si O O Si Si O O Si Si O Si Si O O O Hf O Hf O Hf Hf Hf Hf Hf O O O O O Hf O O O O O O O Hf O Hf O Hf O Hf O O Hf O Hf O Hf O O O Hf O O O O Hf O O O O O Hf O Hf Hf O O O Hf O Hf O O O O Hf O Hf O O O O O O O O O O O Mo O O In Mo O O O Mo O O Mo O O O O O O Mo Mo In O", "tags": "01110110011110011111010011011001010100000110011000001100011110110000110111122212122222121112121122212221112212111122212212121121121111112222212111111111111111111111111111111", "positions_angstrom": [[8.967, 6.445, 8.057], [10.116, 9.703, 12.093], [1.954, 2.252, 13.834], [4.776, 6.767, 9.643], [9.405, 0.626, 7.943], [9.914, 4.23, 12.699], [9.345, 4.985, 10.206], [9.169, 3.607, 6.188], [5.308, 5.463, 5.229], [7.506, 3.786, 11.718], [7.765, 8.678, 11.949], [7.266, 7.199, 11.509], [3.492, 7.898, 11.596], [7.286, 8.563, 7.82], [1.901, 3.538, 7.47], [0.756, 0.32, 11.808], [0.416, 0.809, 10.264], [2.065, 4.381, 8.834], [9.462, 0.995, 9.519], [2.853, 9.479, 9.572], [4.008, 9.13, 7.309], [3.693, 4.603, 8.87], [6.119, 5.39, 7.662], [0.86, 5.498, 8.73], [4.672, 10.379, 11.243], [7.767, 1.254, 12.442], [3.455, 10.267, 8.305], [8.353, 10.505, 10.187], [3.342, 9.431, 11.12], [6.698, 5.622, 6.11], [3.082, 10.198, 5.148], [8.863, 2.37, 10.118], [2.336, 0.606, 7.481], [8.958, 9.3, 11.056], [7.866, 4.524, 5.763], [7.421, 6.579, 17.371], [9.377, 0.523, 6.316], [7.292, 7.122, 5.754], [1.704, 3.716, 5.867], [3.676, 7.601, 5.014], [1.979, 0.696, 5.886], [2.18, 10.115, 11.973], [5.798, 6.816, 12.024], [3.804, 6.419, 7.194], [4.608, 0.813, 8.828], [3.059, 3.709, 11.408], [6.333, 1.879, 10.324], [8.884, 2.026, 5.864], [8.414, 7.812, 8.731], [9.402, 3.874, 7.773], [4.685, 5.792, 8.385], [0.396, 0.261, 5.738], [1.848, 3.731, 10.305], [2.507, 3.435, 12.884], [2.661, 4.949, 5.304], [9.754, 5.168, 8.678], [0.123, 4.007, 5.506], [8.665, 2.445, 14.637], [7.62, 2.24, 11.199], [3.768, 5.177, 11.531], [7.404, 7.169, 9.906], [7.172, 8.71, 6.186], [8.766, 4.793, 11.674], [3.952, 2.43, 10.98], [8.358, 9.813, 5.818], [4.127, 9.036, 5.693], [3.829, 6.07, 5.611], [2.122, 2.226, 5.31], [4.413, 6.621, 11.223], [4.877, 1.256, 10.37], [5.762, 9.239, 5.52], [9.542, 8.446, 9.731], [10.746, 10.41, 19.556], [1.465, 1.216, 18.523], [0.789, 1.482, 12.94], [4.863, 9.622, 23.896], [1.362, 5.741, 25.376], [3.11, 1.786, 24.999], [1.422, 8.702, 20.123], [8.359, 4.378, 23.906], [3.35, 6.428, 21.431], [3.112, 7.038, 25.004], [10.102, 5.789, 23.424], [8.364, 8.186, 25.431], [10.099, 0.538, 23.413], [1.361, 8.184, 25.427], [4.835, 10.075, 21.549], [1.361, 4.375, 23.901], [7.988, 9.201, 21.731], [3.098, 1.417, 14.505], [4.58, 6.856, 17.26], [6.614, 8.508, 23.615], [1.297, 1.944, 21.874], [3.11, 5.788, 23.421], [2.821, 10.491, 19.58], [6.758, 7.512, 21.687], [8.359, 2.933, 25.428], [8.361, 9.624, 23.896], [10.108, 3.262, 23.612], [9.969, 6.019, 21.266], [10.11, 8.508, 23.612], [1.36, 9.623, 23.898], [8.356, 0.491, 25.37], [11.419, 4.446, 21.442], [6.396, 1.003, 21.309], [1.671, 9.748, 21.814], [10.107, 1.788, 24.998], [6.609, 3.262, 23.615], [2.872, 0.957, 21.443], [6.612, 5.79, 23.422], [8.515, 1.226, 21.14], [4.887, 7.407, 22.113], [4.681, 9.437, 19.462], [4.643, 2.074, 21.525], [4.863, 0.488, 25.369], [3.113, 3.259, 23.609], [1.361, 2.932, 25.422], [8.78, 9.97, 19.952], [6.608, 0.539, 23.411], [4.862, 8.183, 25.426], [8.04, 6.398, 20.817], [3.111, 8.509, 23.612], [1.778, 8.089, 18.073], [6.613, 7.037, 25.009], [8.71, 9.066, 17.94], [1.449, 4.345, 19.381], [6.609, 1.784, 24.999], [4.67, 10.02, 17.566], [4.721, 4.709, 21.782], [1.353, 0.491, 25.369], [10.018, 2.618, 21.365], [9.886, 8.056, 20.034], [4.58, 3.61, 20.166], [5.986, 7.714, 19.622], [10.374, 7.015, 16.494], [1.038, 3.069, 14.97], [8.358, 5.742, 25.386], [10.11, 7.039, 25.008], [4.858, 2.931, 25.428], [4.861, 4.375, 23.903], [3.108, 0.536, 23.416], [3.222, 5.198, 19.826], [4.861, 5.741, 25.378], [8.72, 10.013, 15.202], [2.804, 2.635, 19.592], [5.428, 2.493, 17.166], [10.732, 2.683, 19.363], [10.262, 5.49, 19.319], [5.368, 10.694, 14.905], [8.817, 4.19, 21.786], [6.605, 10.267, 19.737], [1.615, 6.782, 16.812], [8.476, 1.03, 18.481], [6.377, 2.468, 19.769], [7.212, 0.773, 14.291], [9.871, 3.666, 14.456], [9.388, 4.922, 15.447], [2.756, 1.28, 17.066], [7.431, 1.102, 16.436], [5.893, 6.466, 18.249], [3.393, 7.996, 20.073], [2.951, 9.414, 15.519], [3.871, 10.733, 15.96], [10.629, 0.68, 16.903], [5.716, 4.844, 18.905], [2.391, 6.858, 15.323], [8.303, 6.209, 12.255], [1.353, 7.026, 21.363], [7.882, 3.709, 17.56], [8.985, 10.527, 16.874], [6.966, 2.34, 17.92], [9.264, 6.964, 18.247], [1.778, 5.095, 17.499]]}, "run_times": ["melt and quench of 2 cells with the learned potential PET-MAD, 64 runs (173 atoms): 3,303 to 6,552 s each on 4 vCPUs (AMD EPYC).", "r²SCAN relaxation, 128 runs (173 atoms): 122 to 1,024 s each on 16 vCPUs (AMD EPYC, Intel Xeon).", "HSE06 single point, 3 runs (173 atoms): 577 to 1,211 s each on 16 vCPUs (AMD EPYC, Intel Xeon)."]}